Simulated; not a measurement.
{"formula": "Sr2Pd3Sn5", "space_group": "Ibam", "property": "Mössbauer parameters", "of": {"nucleus": "119Sn"}, "method": {"name": "r²SCAN", "program": "dft", "known_error": "In our tests its isomer shifts missed 27 measured ones by 0.12 mm/s on average, and its splittings were typically a quarter off, and too large for tin(II)."}, "notes": ["The parameters are for atoms at rest. Velocities are for the γ ray of 23.87 keV. The splitting has the sign of eQVzz, for the excited level's tabulated quadrupole moment Q of −132 mb (Stone, IAEA, INDC(NDS)-0833, 2021). A site's number counts its element's sites in the structure's order.", "The isomer shift is against CaSnO₃ or SnO₂, from the density at the nucleus by a straight line that is fitted to the measured shifts of 27 sites. How well it ranks similar crystals hasn't been tested.", "Spin–orbit coupling is left out, which can move the gradients at and beside Sn. In our tests it moved some heavy elements' by next to nothing, and Bi's in Bi₂Se₃ by over half.", "Where the asymmetry is near 1, the signs and Vzz's axis say little."], "structure": {"cell": {"a": 11.272, "b": 13.003, "c": 6.601}, "sites": [["Sr", "8j", 0.2355, 0.3615, 0], ["Pd", "4a", 0, 0, 0.25], ["Pd", "8j", 0.1133, 0.6343, 0], ["Sn", "4b", 0.5, 0, 0.25], ["Sn", "8g", 0, 0.2335, 0.25], ["Sn", "8j", 0.1563, 0.0961, 0]], "relaxed_in": "r²SCAN", "starting_structure": "a calculated one from the Open Quantum Materials Database"}, "values": {"sites": {"Sn1": {"isomer_shift_mm_per_s": 1.96, "quadrupole_splitting_mm_per_s": 0.46, "Vzz_1e21_V_per_m2": -4.99, "asymmetry": 0.82, "Vzz_axis": "along a"}, "Sn2": {"isomer_shift_mm_per_s": 2.02, "quadrupole_splitting_mm_per_s": 1.13, "Vzz_1e21_V_per_m2": -13.4, "asymmetry": 0.35, "Vzz_axis": "at 51° to its shortest bond (to Pd)"}, "Sn3": {"isomer_shift_mm_per_s": 2.0, "quadrupole_splitting_mm_per_s": 1.2, "Vzz_1e21_V_per_m2": -14.5, "asymmetry": 0.05, "Vzz_axis": "at 26° to its shortest bond (to Pd)"}}, "mean_isomer_shift_mm_per_s": 2.0}, "ground_state": {"method": "r²SCAN", "program": "dft", "energy_above_hull_meV_per_atom": 0, "magnetic_order": "none"}, "notes_on_the_results": {"notes": ["By Löwdin's projections, Sn1's valence shell holds 1.41 s and 2.68 p electrons, of which the p orbital along the axis of Vzz holds 0.97 electrons, and the two across it 0.86 each on average; Sn2's valence shell holds 1.38 s and 2.67 p electrons, of which the p orbital along the axis of Vzz holds 1.02 electrons, and the two across it 0.83 each on average; Sn3's valence shell holds 1.37 s and 2.75 p electrons, of which the p orbital along the axis of Vzz holds 1.03 electrons, and the two across it 0.86 each on average. These counts move charge from anions to cations, so they compare only between sites with like neighbours, and to about 0.03 electron. In our tests an imbalance of under 0.2 electron followed the gradient poorly. In a few test crystals an s electron was worth about +3.6 mm/s of shift, and a p electron −0.4."]}, "run_times": {"this_property": ["r²SCAN single point with electric field gradients, 2 runs (20 atoms): 15 s (256 k-points) and 24 s (432 k-points) on 16 vCPUs (AMD EPYC).", "r²SCAN single point (20 atoms, 256 k-points): 29 s on 16 vCPUs (AMD EPYC).", "Together these used 18 vCPU-minutes."]}}